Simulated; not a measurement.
{"material": "P2₁/m MoTe₂(001) on Fm-3m Ca(110)", "family": "joints between two conductors", "design": {"substrate": "Ca", "film": "MoTe2 P2_1/m", "fit": 1}, "method": "One abrupt interface between two stoichiometric slabs in vacuum, at 0 K, with the film strained to the substrate. Indices are on the axes of each space group's standard setting. Each crystal was relaxed beforehand in r²SCAN+rVV10 in VASP. The learned potential PET-MAD ranked its faces and endings, and with D3 chose the arrangement, and but for magnetic metals and some other magnets set the film's thinning and inner displacements and each slab's far face, which DFT holds as they are. r²SCAN+rVV10 in our DFT code (PAW, 480 eV, dipole correction) relaxed up to 6 Å on each side of the interface, and the same atoms of each slab alone, for up to three pairs of endings. The values are those of the pair with the highest work of separation less the cost of its two cuts, which is the potential's less what the bare slabs gain in DFT.", "check_against_measurements": {"summary": "The works were compared with published values for 30 pairs. The 6 pairs of solid elements, whose values rest on estimated surface energies, were 0.27 J/m² off (root mean square), but the 24 of a metal on a carbide, nitride or boride, mostly measured as liquid drops and then raised by 28% (the median by which the solid metals' calculated surface energies exceed their liquids' measured surface tensions), were 1.3 J/m² too high on average, and their differences hardly beat predicting none (1.15 against 1.26 J/m²). The work functions of 41 faces, nearly all of elements, were 0.31 eV off, and 0.11 eV too low on average. Works between other compounds, and the distance, are unchecked. About a fifth of the library was added after this comparison: most of its magnets, ordered alloys and semimetals, every crystal of over 24 atoms, and those with Pr, Nd or a noble gas.", "properties": {"work of separation": {"bar": "missed, with an error in a change of 1.18 J/m², against a bar of 0.45 and 1.44 for predicting no change", "least_change_taken_as_resolved": "1.45 J/m²"}, "contact potential": {"bar": "missed, with an error in a change of 0.41 eV, against a bar of 0.30 and 0.82 for predicting no change", "least_change_taken_as_resolved": "0.45 eV"}}}, "warnings": ["Nothing tests how far the two crystals would react in time, or whether this interface could be grown. Other faces, endings or oxygen contents can give very different values."], "caution": "Some of these results are doubtful; see the notes after them.", "substrate": {"formula": "Ca", "space_group": "Fm-3m", "lattice_lengths_A": [5.555, 5.555, 5.555], "face": "(110)", "cells_in_the_ending": 1, "outer_planes_before_relaxing": "Ca, Ca at 2.0 Å", "bare_work_function_eV": 2.92}, "film": {"formula": "MoTe2", "space_group": "P2_1/m", "lattice_lengths_A": [6.331, 3.497, 14.167], "face": "(001)", "cells_in_the_ending": 1, "outer_planes_before_relaxing": "Te, Te at 0.6 Å, Mo₂ at 2.1 Å", "on_the_relaxed_bare_face": "each element's outermost atom lies at a depth of 0.0 Å for Te and 2.0 Å for Mo", "note": "The lattice lengths are the unstrained crystal's, and the bare levels the strained film's.", "bare_work_function_eV": 4.63}, "fit": "6 cells of MoTe₂(001) on 6 of Ca(110), with [010] along [1-1-2], in 130.9 Å² and 108 atoms; the film is strained by +1.3% and −2.7% in the plane and +1.4% along its normal", "values": {"work_of_separation_J_per_m2": 1.21, "shortest_distance_across_A": 2.99, "contact_potential_eV": 1.72}, "standard_errors": {}, "definitions": {"work_of_separation_J_per_m2": "The energy to part the interface into two relaxed slabs, with the film still strained.", "shortest_distance_across_A": "The shortest distance between an atom of the substrate and one of the film.", "contact_potential_eV": "The film's work function less the substrate's, on the bare faces that join."}, "search": ["the learned potential PET-MAD, with D3's dispersion, relaxed 32 placings of 2 pairs of endings, and has a work of separation of 1.35 J/m² for this one", "MoTe₂ ends, before relaxing and in one cell of its face, in Te, Te at 0.6 Å, Mo₂ at 2.1 Å"], "other_endings": ["in the same DFT with MoTe₂ ending in another arrangement of the same planes, which ranks 0.00 J/m² behind: contact potential +1.72 eV and work of separation 1.22 J/m², with a bare work function of 4.64 eV for MoTe₂ and Te–Ca nearest across (its joined cell's furthest atom, of Ca, moved 0.78 Å)", "another pair of endings ties with the first, in this ranking or in the potential's alone, so its values could have come first"], "bonding": "shortest distance across 2.99 Å (Te–Ca, the film's atom first); contacts within 1.17 times their covalent radii and 0.7 Å of both atoms' shortest: Te–Ca 13.7 per nm² at 2.99–3.39 Å", "structure": {"cell_A": [[3.928, 5.555, 0.0], [-15.712, 11.11, 0.0], [0.0, 0.0, 35.84]], "symbols": "Ca Ca Ca Ca Ca Ca Ca Ca Ca Ca Ca Ca Ca Ca Ca Ca Ca Ca Ca Ca Ca Ca Ca Ca Ca Ca Ca Ca Ca Ca Ca Ca Ca Ca Ca Ca Te Te Mo Mo Te Te Te Te Mo Mo Te Te Te Te Mo Mo Te Te Te Te Mo Mo Te Te Te Te Mo Mo Te Te Te Te Mo Mo Te Te Te Te Mo Mo Te Te Te Te Mo Mo Te Te Te Te Mo Mo Te Te Te Te Mo Mo Te Te Te Te Mo Mo Te Te Te Te Mo Mo Te Te", "substrate_atoms": 36, "positions_from_the_learned_potential_A": [[-9.83, 13.88, 6.64], [-11.78, 11.1, 8.53], [-9.81, 13.89, 10.47], [-11.7, 11.12, 12.41], [-9.81, 14.12, 14.43], [-11.64, 11.21, 16.11], [-5.9, 8.33, 6.64], [-3.93, 11.1, 8.53], [-5.89, 8.33, 10.47], [-3.95, 11.0, 12.44], [-6.09, 8.22, 14.34], [-4.13, 10.7, 16.13], [-9.83, 8.33, 6.64], [-7.86, 11.1, 8.53], [-9.81, 8.33, 10.47], [-7.88, 11.12, 12.49], [-9.83, 8.25, 14.43], [-8.14, 11.3, 16.24], [-1.97, 8.33, 6.64], [-3.93, 5.55, 8.53], [-1.96, 8.33, 10.47], [-4.01, 5.54, 12.39], [-1.98, 8.03, 14.45], [-4.27, 5.49, 16.15], [1.96, 2.77, 6.64], [-11.78, 16.66, 8.53], [-13.74, 13.89, 10.47], [0.04, 0.13, 12.46], [-13.51, 13.97, 14.19], [0.04, 0.73, 16.27], [-1.97, 2.77, 6.64], [-0.0, 5.55, 8.53], [-1.96, 2.78, 10.47], [0.05, 5.56, 12.4], [-2.03, 2.96, 14.28], [0.5, 5.23, 16.23], [-3.33, 7.83, 29.2], [-6.94, 8.3, 28.62], [-3.74, 6.04, 27.24], [-4.65, 8.76, 27.04], [-1.45, 6.5, 25.69], [-5.06, 6.97, 25.08], [-2.97, 5.52, 22.13], [-4.76, 8.85, 21.52], [-2.77, 7.3, 20.14], [-7.09, 8.16, 20.01], [-5.04, 6.91, 18.67], [-6.34, 9.98, 18.2], [1.9, 4.13, 29.2], [-1.71, 4.6, 28.62], [1.49, 2.34, 27.24], [0.59, 5.06, 27.04], [-11.93, 13.91, 25.69], [0.18, 3.27, 25.08], [-13.51, 12.86, 22.15], [0.51, 5.03, 21.61], [2.44, 3.46, 20.12], [-1.63, 4.72, 19.92], [0.25, 3.14, 18.51], [-1.58, 6.55, 17.88], [-8.57, 11.54, 29.2], [-12.18, 12.01, 28.62], [-8.98, 9.74, 27.24], [-9.89, 12.47, 27.04], [-6.69, 10.21, 25.69], [-10.3, 10.68, 25.08], [-8.37, 9.32, 22.02], [-9.87, 12.48, 21.65], [-7.76, 11.19, 20.13], [-12.04, 12.13, 20.0], [-10.08, 10.59, 18.73], [-11.91, 13.85, 17.81], [-5.3, 5.06, 29.2], [-4.98, 11.08, 28.62], [-1.78, 8.82, 27.24], [-6.62, 5.99, 27.04], [-3.42, 3.73, 25.69], [-3.1, 9.75, 25.08], [-1.1, 8.35, 22.02], [-6.57, 6.03, 21.65], [-4.48, 4.65, 20.13], [-4.8, 11.26, 20.0], [-2.85, 9.69, 18.7], [-8.65, 7.51, 17.89], [-0.06, 1.35, 29.2], [0.26, 7.38, 28.62], [3.46, 5.11, 27.24], [-1.38, 2.28, 27.04], [-13.89, 11.13, 25.69], [2.14, 6.05, 25.08], [-11.68, 15.73, 22.01], [-1.49, 2.35, 21.47], [0.65, 0.98, 20.13], [0.12, 7.2, 19.95], [2.24, 5.84, 18.78], [-3.15, 3.44, 18.07], [-10.54, 8.76, 29.2], [-10.22, 14.78, 28.62], [-7.02, 12.52, 27.24], [-11.85, 9.69, 27.04], [-8.65, 7.43, 25.69], [-8.33, 13.45, 25.08], [-6.24, 12.02, 22.15], [-12.01, 9.71, 21.51], [-10.0, 8.2, 20.12], [-10.41, 14.55, 19.99], [-8.28, 13.37, 18.54], [-13.66, 10.88, 18.25]], "relaxed_positions_A": [[-9.83, 13.88, 6.64], [-11.78, 11.1, 8.53], [-9.81, 13.89, 10.47], [-11.69, 11.12, 12.43], [-9.78, 14.13, 14.38], [-11.63, 11.26, 16.21], [-5.9, 8.33, 6.64], [-3.93, 11.1, 8.53], [-5.89, 8.33, 10.47], [-3.95, 11.0, 12.49], [-6.01, 8.23, 14.33], [-4.09, 10.71, 16.28], [-9.83, 8.33, 6.64], [-7.86, 11.1, 8.53], [-9.81, 8.33, 10.47], [-7.86, 11.15, 12.57], [-9.79, 8.3, 14.44], [-8.03, 11.37, 16.45], [-1.97, 8.33, 6.64], [-3.93, 5.55, 8.53], [-1.96, 8.33, 10.47], [-4.0, 5.52, 12.46], [-1.96, 8.06, 14.45], [-4.12, 5.51, 16.36], [1.96, 2.77, 6.64], [-11.78, 16.66, 8.53], [-13.74, 13.89, 10.47], [0.05, 0.13, 12.48], [-13.54, 13.95, 14.12], [0.12, 0.76, 16.44], [-1.97, 2.77, 6.64], [-0.0, 5.55, 8.53], [-1.96, 2.78, 10.47], [0.04, 5.54, 12.44], [-2.0, 2.89, 14.26], [0.46, 5.1, 16.38], [-3.41, 7.91, 29.59], [-7.02, 8.38, 29.01], [-3.82, 6.12, 27.63], [-4.73, 8.84, 27.43], [-1.53, 6.58, 26.08], [-5.14, 7.05, 25.47], [-2.94, 5.55, 22.36], [-4.69, 8.85, 21.78], [-2.67, 7.38, 20.39], [-7.0, 8.13, 20.28], [-4.95, 6.88, 18.94], [-6.3, 9.97, 18.46], [1.83, 4.21, 29.59], [-1.78, 4.68, 29.01], [1.42, 2.41, 27.63], [0.51, 5.14, 27.43], [-12.0, 13.99, 26.08], [0.1, 3.35, 25.47], [-13.49, 12.91, 22.31], [0.63, 5.01, 21.86], [2.62, 3.58, 20.35], [-1.54, 4.74, 20.21], [0.33, 3.16, 18.83], [-1.5, 6.54, 18.14], [-8.65, 11.62, 29.59], [-12.26, 12.08, 29.01], [-9.06, 9.82, 27.63], [-9.97, 12.55, 27.43], [-6.77, 10.29, 26.08], [-10.38, 10.76, 25.47], [-8.27, 9.25, 22.34], [-9.83, 12.44, 21.88], [-7.8, 11.06, 20.39], [-12.0, 12.15, 20.22], [-10.07, 10.61, 18.88], [-11.8, 13.85, 18.06], [-5.38, 5.14, 29.59], [-5.06, 11.16, 29.01], [-1.86, 8.89, 27.63], [-6.69, 6.07, 27.43], [-3.49, 3.8, 26.08], [-3.17, 9.83, 25.47], [-1.02, 8.3, 22.33], [-6.53, 5.99, 21.92], [-4.5, 4.58, 20.41], [-4.76, 11.26, 20.26], [-2.85, 9.7, 18.91], [-8.56, 7.48, 18.15], [-0.14, 1.43, 29.59], [0.18, 7.45, 29.01], [3.38, 5.19, 27.63], [-1.46, 2.36, 27.43], [-13.97, 11.21, 26.08], [2.06, 6.13, 25.47], [-11.54, 15.7, 22.31], [-1.43, 2.32, 21.72], [0.62, 0.87, 20.35], [0.17, 7.17, 20.22], [2.23, 5.89, 18.91], [-3.1, 3.48, 18.39], [-10.61, 8.84, 29.59], [-10.3, 14.86, 29.01], [-7.09, 12.6, 27.63], [-11.93, 9.77, 27.43], [-8.73, 7.51, 26.08], [-8.41, 13.53, 25.47], [-6.24, 12.04, 22.35], [-11.92, 9.74, 21.73], [-9.86, 8.3, 20.36], [-10.3, 14.55, 20.23], [-8.18, 13.35, 18.85], [-13.59, 10.88, 18.46]], "largest_force_eV_per_A": 0.067}, "notes_on_the_results": {"warnings": ["MoTe₂ has few states at its Fermi level, which its faces, strain or doping can therefore move, and it's calculated without spin–orbit coupling."]}, "run_times": ["structure search with the learned potential PET-MAD and D3 (108 atoms): 138 s on 16 vCPUs (AMD EPYC).", "r²SCAN+rVV10 relaxation of a slab in our DFT code, 4 runs (72 to 108 atoms): 308 to 3,223 s each on 16 vCPUs (Intel Xeon).", "r²SCAN+rVV10 single point of a slab in our DFT code, 2 runs (108 atoms): 252 to 346 s each on 60 vCPUs (AMD EPYC, Intel Xeon).", "r²SCAN+rVV10 relaxation of a slab in our DFT code (36 atoms): 191 s on 16 vCPUs (Intel Xeon).", "r²SCAN+rVV10 single point of a slab in our DFT code (36 atoms): 710 s on 16 vCPUs (Intel Xeon).", "r²SCAN+rVV10 single point of a slab in our DFT code, 2 runs (72 atoms): 298 to 448 s each on 16 vCPUs (Intel Xeon)."]}